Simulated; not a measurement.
{"formula": "RaPd2S4", "space_group": "P2_1/m", "property": "electric field gradients and quadrupole couplings", "method": {"name": "r²SCAN", "program": "dft", "known_error": "In our tests on 74 crystals, 83 quadrupole couplings of various elements lay typically 10% from the measured ones, and within 25% four times in five, though small ones can be far off."}, "notes": ["The gradients are for atoms at rest. Vzz is the tensor's principal value of largest size. A coupling is the size of eQVzz/h, for the isotope's tabulated quadrupole moment Q (Stone, IAEA, INDC(NDS)-0833, 2021). A site's number counts its element's sites in the structure's order.", "We haven't compared a gradient at Ra with measurement, so the known error doesn't cover it.", "The values leave out spin–orbit coupling.", "The remaining notes are on the crystal's structure and ground state.", "Nearly all the compounds of Ra from which the hull is built are copies of like elements' compounds, so a missing competing phase is likelier than usual.", "The gap in r²SCAN is typically 20 to 30% too narrow, by our tests."], "caution": "Some of these results are doubtful; see the notes after them.", "structure": {"cell": {"a": 6.855, "b": 6.868, "c": 7.383, "beta": 110.81}, "sites": [["Ra", "2e", 0.2784, 0.25, 0.4906], ["Pd", "2a", 0, 0, 0], ["Pd", "2e", 0.5149, 0.25, 0.0106], ["S", "2e", 0.0211, 0.25, 0.7905], ["S", "2e", 0.7907, 0.25, 0.5146], ["S", "4f", 0.3655, 0.4966, 0.1362]], "relaxed_in": "r²SCAN", "starting_structure": "a guess, made by putting other elements into another crystal's structure, with its cell estimated from like compounds, by learned potentials and a fit to DFT's volumes"}, "values": {"sites": {"Ra": {"Vzz_1e21_V_per_m2": -6.6, "asymmetry": 0.47}, "Pd1": {"Vzz_1e21_V_per_m2": null}, "Pd2": {"Vzz_1e21_V_per_m2": null}, "S1": {"Vzz_1e21_V_per_m2": 17.5, "asymmetry": 0.58, "Vzz_axis": "towards a neighbouring S", "isotope": "33S", "quadrupole_coupling_size_MHz": 29.3, "highest_NQR_line_MHz": 15.5}, "S2": {"Vzz_1e21_V_per_m2": 25.7, "asymmetry": 0.07, "Vzz_axis": "towards a neighbouring S", "isotope": "33S", "quadrupole_coupling_size_MHz": 43.1, "highest_NQR_line_MHz": 21.6}, "S3": {"Vzz_1e21_V_per_m2": 5.68, "asymmetry": 0.93, "Vzz_axis": "at 51° to its shortest bond (to Pd)", "isotope": "33S", "quadrupole_coupling_size_MHz": 9.53, "highest_NQR_line_MHz": 5.4}}}, "ground_state": {"method": "r²SCAN", "program": "dft", "energy_above_hull_meV_per_atom": 0, "magnetic_order": "none"}, "notes_on_the_results": {"notes": ["In 10²¹ V/m², Vzz comes out as −3.67 (asymmetry 0.61) at Pd1 and +1.75 (asymmetry 0.41) at Pd2. That isn't given as a value, since it's what is left of large parts that cancel, on which our codes have disagreed.", "By Löwdin's projections, S1's p orbital along the axis of Vzz holds 1.11 electrons, and the two across it 1.58 each on average; S2's p orbital along the axis of Vzz holds 1.04 electrons, and the two across it 1.72 each on average; S3's p orbital along the axis of Vzz holds 1.45 electrons, and the two across it 1.57 each on average. These counts move charge from anions to cations, so they compare only between sites with like neighbours, and to about 0.03 electron. In our tests such counts followed large changes of a gradient, but not always those of about 10%.", "Where the asymmetry is near 1, Vzz's sign and axis say little."]}, "run_times": {"this_property": ["r²SCAN single point with electric field gradients (14 atoms, 120 k-points): 48 s on 4 vCPUs (Intel Xeon).", "r²SCAN single point (14 atoms, 120 k-points): 77 s on 4 vCPUs (Intel Xeon).", "Together these used 8.3 vCPU-minutes."]}}